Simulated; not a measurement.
{"formula": "CdMn2O4", "space_group": "I4_1/amd", "property": "electric field gradients and quadrupole couplings", "method": {"name": "r²SCAN+U (U = 1.7 eV on Mn)", "program": "dft", "known_error": "In our tests on 74 crystals, none a known magnet or with a U, 83 quadrupole couplings lay typically 10% from the measured ones, but small ones can be far off, and in four salts with nearly degenerate d orbitals Fe's Mössbauer splittings were mostly 1.6 to 3 times too large."}, "notes": ["The gradients are for atoms at rest. Vzz is the tensor's principal value of largest size. A coupling is the size of eQVzz/h, for the isotope's tabulated quadrupole moment Q (Stone, IAEA, INDC(NDS)-0833, 2021).", "The gradients are those of the magnetic state, whose order, uneven filling of the orbitals or slight distortion can give a site a gradient or an asymmetry that the structure's symmetry forbids. Where it makes a site's atoms differ, the largest is given. An NQR line leaves out the hyperfine field of that order, which would split it.", "The remaining notes are on the crystal's structure and ground state.", "In our tests on oxides, the gap in r²SCAN with a U missed measured ones by 0.5 eV on average, and was about as often too wide as too narrow.", "r²SCAN+U can choose the wrong magnetic order, or give one to a crystal that really has none."], "caution": "The crystal's structure or ground state is in some doubt; see the notes after the results.", "values": {"sites": {"Cd": {"Vzz_1e21_V_per_m2": -5.52, "asymmetry": 0.19}, "Mn": {"Vzz_1e21_V_per_m2": -2.93, "asymmetry": 0.57, "Vzz_axis": "at 44° to its shortest bond (to O)", "isotope": "55Mn", "quadrupole_coupling_size_MHz": 23.4, "highest_NQR_line_MHz": 6.64}, "O": {"Vzz_1e21_V_per_m2": -2.62, "asymmetry": 0.04, "isotope": "17O", "quadrupole_coupling_size_MHz": 1.62, "highest_NQR_line_MHz": 0.486}}}, "structure": {"origin_choice": 2, "cell": {"a": 5.837, "c": 9.866}, "sites": [["Cd", "4a", 0, 0.75, 0.125], ["Mn", "8d", 0, 0, 0.5], ["O", "16h", 0, 0.0335, 0.2656]], "relaxed_in": "r²SCAN+U (U = 1.7 eV on Mn)", "starting_structure": "a calculated one from the Materials Project"}, "ground_state": {"method": "r²SCAN+U", "program": "dft", "energy_above_hull_meV_per_atom": 0, "magnetic_order": "antiferromagnetic"}, "notes_on_the_results": {"notes": ["By Löwdin's projections, Mn's d orbitals hold 5.04 electrons, and dxy + dx²−y² − (dxz + dyz)/2 − dz² is +0.15, with z along the axis of Vzz. These counts move charge from anions to cations, so they compare only between sites with like neighbours, and to about 0.03 electron. A positive imbalance makes Vzz more positive, but uneven p orbitals, which aren't counted, often outweigh it.", "The remaining notes are on the crystal's structure and ground state.", "Learned potentials relaxed some other structures of this formula and put them higher, and DFT didn't calculate them, so one may still be lower.", "In its magnetic order, a distortion strains the crystal by up to 0.6%, which is averaged out in the structure that is given.", "The electrons with a U may settle in several states, and this is the lowest that a search found in this cell."]}, "run_times": {"this_property": ["r²SCAN+U single point with electric field gradients (14 atoms, 245 k-points, spin-polarised): 23 s on 16 vCPUs (AMD EPYC).", "r²SCAN+U single point (14 atoms, 245 k-points, spin-polarised): 26 s on 16 vCPUs (AMD EPYC).", "Together these used 13 vCPU-minutes."]}}